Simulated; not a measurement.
{"formula": "CaWO4", "space_group": "I4_1/a", "property": "relaxed structure and ground state", "method": {"name": "PBE", "program": "dft", "in_general": "The crystal is relaxed with density functional theory in a plane-wave PAW code, using PBE, a GGA functional, with spin. DFT starts from a learned potential's guess (PET-MAD or PET-OMat) where that lies near the starting structure, and from the starting structure too where the guess goes far. A few collinear magnetic orders are tried wherever a moment survives, and the relaxation keeps the starting symmetry unless such an order lowers it. All this is at 0 K, for perfectly ordered crystals, without zero-point energy, spin–orbit coupling, a Hubbard U or long-range dispersion forces."}, "structure": {"origin_choice": 2, "cell": {"a": 5.305, "c": 11.523}, "sites": [["Ca", "4a", 0, 0.25, 0.125], ["W", "4b", 0, 0.25, 0.625], ["O", "16f", 0.149, 0.0075, 0.7102]], "relaxed_in": "PBE", "starting_structure": "a measured one from the Crystallography Open Database", "before_relaxation": {"space_group": "I4_1/a", "origin_choice": 2, "cell": {"a": 5.243, "c": 11.374}, "sites": [["Ca", "4a", 0, 0.25, 0.125], ["W", "4b", 0, 0.25, 0.625], ["O", "16f", 0.1488, 0.0038, 0.7159]]}}, "values": {"volume_Å3_per_atom": 13.51, "density_g_per_cm3": 5.9, "formation_energy_eV_per_atom": -2.659, "band_gap_eV": 4.12, "least_direct_gap_eV": 4.12, "magnetic_order": "none"}, "measured": ["Measured at an unlisted temperature: a = 5.243 Å and c = 11.374 Å (Hazen et al., Journal of Physics and Chemistry of Solids, 1985; COD 9009627). The relaxed volume is 3.7% larger. In the measured cell, the relaxed fractional coordinates put every atom within 0.07 Å of its measured place."], "notes_on_the_results": {"notes": ["Relaxed CaWO₄: space group I4_1/a, 12 atoms in the primitive cell, 13.51 Å³ per atom, 5.90 g/cm³", "Neighbours: Ca has 8 O (4 at 2.47 and 4 at 2.51 Å) [CaO₈ triangular dodecahedron]. W has 4 O at 1.80 Å [WO₄ tetrahedron, angles 107 to 114°]. O has 1 W at 1.80 Å and 2 Ca at 2.47 and 2.51 Å. The shortest Ca–W distance is 3.75 Å, Ca–Ca 3.92 Å and W–W 3.92 Å.", "Formation energy: −2.659 eV per atom, from fcc Ca (space group Fm-3m), bcc W (space group Im-3m) and O₂ molecules.", "Magnetism: no moments survive from a start with parallel spins.", "Band gap (PBE): 4.12 eV, direct, at Γ."]}, "run_times": {"this_calculation": ["PBE single point, 2 runs (12 atoms): 13 s (245 k-points) and 17 s (75 k-points, spin-polarised) on 4 vCPUs (Intel Xeon).", "PBE relaxation (12 atoms, 75 k-points, 7 steps): 34 s on 4 vCPUs (Intel Xeon).", "PBE single point with band energies, 2 runs (12 atoms, 75 k-points): 3 s (bands at 3 k-points) and 23 s (bands at 80 k-points) on 4 vCPUs (Intel Xeon).", "Together these used 6.0 vCPU-minutes."]}}